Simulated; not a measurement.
{"formula": "K2PaTe3", "space_group": "C2/m", "property": "orbital make-up of the electronic states", "method": {"name": "r²SCAN+rVV10, with Löwdin's projections of the states", "program": "our DFT code", "known_error": "In our tests on 61 crystals, our DFT code and VASP agreed within 0.05 eV on a centre and 1 point on a share nine times in ten, but another choice of orbitals often changes a share by 10 to 60% of itself, and typically moves a centre by 0.1 eV, or by 0.3 for an early metal's d and 0.7 for a metal's p."}, "notes": ["Our DFT code projects the states on free atoms' orbitals, made orthogonal by Löwdin's method, and our own script averages over energy, so counts and shares are approximate.", "A shell's centre is the mean energy of the middle 80% of its filled states, over all its element's atoms, and its marks are the means around their 10% and 90% points. Its count includes its share of the bonds, so a formally empty shell has one too.", "Energies are from the valence-band top, and states are counted down to −12 eV, or −17 for K 3p, Pa 6d, Te 5s and Te 5p. A shell may have gaps between its marks, so its centre is a mean and needn't be a level. Weight in a distant band can pull a mark far out, and the centre too.", "In reality the 5f states of Pa are much changed by spin–orbit coupling and by correlation, which are left out, so their figures are only a rough guide.", "The shares of the highest filled and the lowest empty state are means over any states that are degenerate with them. Those within 0.3 eV can differ, since a flatter band nearby can outweigh that state.", "The rest of the states lies in shells that aren't named, such as most elements' outer s, or in no orbital, as between the atoms. Most metals' empty p shells aren't projected on, so their neighbours' counts and shares take in part of that weight.", "The d shell of Pa is wide enough to take in part of the neighbours' states, so its weight in the filled states can be too high.", "These states are calculated without spin–orbit coupling, which would split Te 5p.", "The remaining notes are on the crystal's structure and ground state.", "Few compounds of Pa have been made, so a missing competing phase is likelier than usual.", "A partly filled 5f shell has several states in r²SCAN, and a calculation can end in one that is up to 0.1 eV per atom above the lowest, with another gap and another ranking of the magnetic orders.", "With moments on an open 5f shell, the gap in r²SCAN+rVV10 was typically one to two thirds of HSE06's in our tests, both without spin–orbit coupling, which may narrow them.", "With spin–orbit coupling a gap in r²SCAN+rVV10 is usually too narrow, so it needn't be nearer the real one than the gap without.", "r²SCAN+rVV10 can choose the wrong magnetic order, or give one to a crystal that really has none."], "caution": "The crystal's structure or ground state is in some doubt; see the notes after the results.", "values": {"filled_shells": {"K 3p": {"electrons_per_atom": 6.0, "centre_eV": -14.3, "lower_mark_eV": -14.4, "upper_mark_eV": -14.0}, "Pa 6d": {"electrons_per_atom": 2.5, "centre_eV": null, "lower_mark_eV": null, "upper_mark_eV": -1.9}, "Pa 5f": {"electrons_per_atom": 1.8, "centre_eV": -0.66, "lower_mark_eV": -2.1, "upper_mark_eV": 0.0}, "Te 5s": {"electrons_per_atom": 1.7, "centre_eV": -10.59, "lower_mark_eV": -11.0, "upper_mark_eV": -10.2}, "Te 5p": {"electrons_per_atom": 4.7, "centre_eV": -2.16, "lower_mark_eV": -3.2, "upper_mark_eV": -1.4}}, "shares_within_0.3_eV_of_the_valence_band_top_percent": {"Pa 5f": 99, "Te 5p": 1}, "shares_within_0.3_eV_of_the_conduction_band_bottom_percent": {"Pa 5f": 84, "Te 5p": 6, "Pa 6d": 6, "Te 5s": 1, "the rest": 3}, "shares_of_the_highest_filled_state_percent": {"Pa 5f": 99, "Te 5p": 1}, "shares_of_the_lowest_empty_state_percent": {"Pa 5f": 72, "Pa 6d": 20, "Te 5p": 3, "the rest": 4}}, "structure": {"cell": {"a": 8.078, "b": 13.987, "c": 8.471, "beta": 108.64}, "sites": [["K", "2a", 0, 0, 0], ["K", "2d", 0, 0.5, 0.5], ["K", "4g", 0, 0.3452, 0], ["Pa", "4h", 0, 0.1682, 0.5], ["Te", "4i", 0.2088, 0, 0.7144], ["Te", "8j", 0.2435, 0.1823, 0.2806]], "relaxed_in": "r²SCAN+rVV10", "starting_structure": "a calculated one from the Alexandria database"}, "ground_state": {"method": "r²SCAN+rVV10", "program": "our DFT code", "energy_above_hull_meV_per_atom": 0, "magnetic_order": "antiferromagnetic"}, "notes_on_the_results": {"notes": ["Part of Pa 6d lies far down, among the s bands, which pull its lower mark down to −10.6 eV, and can pull its centre too, which comes out at −3.48 eV, so neither is given as a value.", "The highest energy at which K 3p holds most of the states is −13.95 eV, and the next band begins 2.65 eV above that.", "The remaining notes are on the crystal's structure and ground state.", "The ground state's moments on protactinium are the spins alone, without the orbital moments that spin–orbit coupling brings. The real moments on protactinium, and their order, may be quite different, or they may vanish.", "The ground state's band edges weren't searched for again with spin–orbit coupling, so its gap with that may be too wide."]}, "run_times": {"this_property": ["Our DFT code, r²SCAN+rVV10 single point with density of states (24 atoms, 75 k-points, 256-point k-mesh for the density of states, spin-polarised): 11 min on 16 vCPUs (Intel Xeon)."]}}